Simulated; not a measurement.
{"material": "amorphous P₂Zr₂O₉ on GaN", "family": "amorphous insulators on GaN and silicon carbide", "design": {"channel": "GaN", "host": "Zr", "guest": "P", "share": 0.5, "nitrogen": 0}, "what": "one cell of amorphous P₂Zr₂O₉", "formula": "Zr16O72P16", "method": "Quenched from the melt with the learned potential PET-MAD, which also gave the vibrations, and relaxed with its cell in r²SCAN (our DFT code). The gap with vibrations is from one snapshot, so its difference from the gap at rest is noisy. A gap is at Γ. It passes over one filled level for every 20 anions, and up to as many empty ones that are spread over fewer than ten atoms. The optical permittivity is from r²SCAN in VASP.", "check_against_measurements": {"summary": "Barriers for holes were compared with 18 photoemission values from three groups, mostly of simple oxides on GaN. A change of insulator within one group's values was 0.63 eV off, against 1.03 eV for predicting no change, but among the metal oxides alone it was hardly better than predicting no change. Barriers for electrons failed the same check (1.6 eV off, no better than no change), and oxynitrides, the interface's own dipole and the other properties are unchecked.", "properties": {"barrier for holes": {"bar": "missed, with an error in a change of 0.63 eV, where 0.5 was allowed and predicting no change gives 1.03", "least_change_taken_as_resolved": "0.65 eV"}}, "failed": {"barrier for electrons": "an error in a change of 1.63 eV, against a bar of 0.50 and 1.60 for predicting no change"}}, "known_limit": "Against 12 measured cases on GaN and SiC, ten of this method's conduction edges were within about 0.8 eV, as often high as low. MgO's was about 3 eV too low, and that of an oxide of Al and Ti 1.5 eV too high. So a change in the barrier for electrons between insulators was no better than predicting none.", "caveats": ["By our own rule, a cell is partly crystallised if its cations' strongest Bragg peak is over half a perfect crystal's. Glassy ones have 0.15 to 0.4 of it, and some lie between.", "The hybrid's gaps of these glasses can miss those of real films by about 2 eV either way. Silica's is 9.9 eV against a measured 8.9 (Afanas'ev and Stesmans, 2000), and MgO's barriers on GaN are 2.3 eV for holes and 0.1 for electrons, against a measured 1.2 and 2.8 (Supardan and colleagues, 2019)."], "quench_ps": 13.8, "partly_crystallised": false, "density_g_cm3": 3.523, "optical_permittivity_zz": 3.085, "gap_ev": {"r2scan": 4.981, "hse06": 6.133, "dielectric_dependent_pbe0": 7.655, "dielectric_dependent_pbe0_with_vibrations": 7.404}, "cations": {"P": {"anions_around": 4.0, "median_bond_angstrom": 1.528}, "Zr": {"anions_around": 5.875, "median_bond_angstrom": 2.095}}, "largest_force_left_ev_angstrom": 0.043, "structure_from_learned_potential": {"lattice_angstrom": [[11.376, 0.0, 0.0], [0.0, 11.376, 0.0], [0.0, 0.0, 11.376]], "sites_fractional": [["O", 0.0191, 0.9244, 0.3638], ["P", 0.5117, 0.4484, 0.1743], ["Zr", 0.1854, 0.1047, 0.0705], ["P", 0.7868, 0.6408, 0.988], ["O", 0.2581, 0.8279, 0.1642], ["O", 0.6609, 0.6749, 0.4063], ["O", 0.4181, 0.2147, 0.9429], ["P", 0.2168, 0.0963, 0.7507], ["P", 0.9541, 0.6287, 0.7767], ["O", 0.5001, 0.484, 0.8648], ["O", 0.845, 0.2817, 0.0972], ["O", 0.0661, 0.1887, 0.4534], ["P", 0.6604, 0.2136, 0.7868], ["Zr", 0.2457, 0.651, 0.8694], ["O", 0.8761, 0.7097, 0.367], ["O", 0.2992, 0.9986, 0.6918], ["O", 0.6018, 0.9172, 0.4034], ["O", 0.5387, 0.0989, 0.5721], ["Zr", 0.6844, 0.0084, 0.591], ["O", 0.8135, 0.5608, 0.5092], ["Zr", 0.1507, 0.0405, 0.4031], ["P", 0.6923, 0.987, 0.3285], ["O", 0.6004, 0.8586, 0.6324], ["O", 0.3809, 0.7541, 0.8876], ["O", 0.6308, 0.8602, 0.9118], ["O", 0.6821, 0.4949, 0.7446], ["O", 0.2026, 0.2688, 0.0746], ["O", 0.3566, 0.0431, 0.0629], ["O", 0.6722, 0.0812, 0.7614], ["P", 0.9271, 0.0087, 0.0056], ["O", 0.9202, 0.3225, 0.5438], ["O", 0.9111, 0.5179, 0.7191], ["Zr", 0.6671, 0.9112, 0.0705], ["O", 0.9623, 0.918, 0.0981], ["O", 0.0676, 0.7175, 0.1802], ["O", 0.5613, 0.6727, 0.763], ["O", 0.5375, 0.263, 0.7503], ["P", 0.4452, 0.0835, 0.9717], ["O", 0.3883, 0.4062, 0.642], ["O", 0.2723, 0.534, 0.497], ["O", 0.3008, 0.595, 0.704], ["O", 0.7607, 0.0544, 0.422], ["Zr", 0.7896, 0.4215, 0.6183], ["O", 0.7531, 0.2709, 0.7068], ["O", 0.3032, 0.3253, 0.4299], ["O", 0.1044, 0.407, 0.4746], ["P", 0.0081, 0.3083, 0.4466], ["O", 0.6693, 0.3741, 0.4839], ["O", 0.9324, 0.9514, 0.8822], ["P", 0.1729, 0.7436, 0.1023], ["O", 0.1752, 0.8973, 0.535], ["O", 0.1835, 0.8164, 0.7358], ["Zr", 0.9893, 0.9173, 0.7185], ["O", 0.6832, 0.2444, 0.9151], ["O", 0.3903, 0.398, 0.1592], ["O", 0.5508, 0.4399, 0.3089], ["O", 0.0497, 0.4587, 0.1186], ["O", 0.3092, 0.086, 0.4654], ["O", 0.8594, 0.6715, 0.8752], ["P", 0.6158, 0.3291, 0.3703], ["O", 0.2823, 0.211, 0.7139], ["O", 0.1717, 0.0675, 0.2379], ["O", 0.5091, 0.5811, 0.1521], ["O", 0.2742, 0.4619, 0.9182], ["O", 0.0701, 0.6047, 0.8357], ["Zr", 0.5272, 0.7606, 0.4889], ["Zr", 0.9419, 0.8293, 0.2559], ["Zr", 0.6906, 0.2158, 0.0984], ["Zr", 0.4137, 0.7325, 0.1906], ["O", 0.7987, 0.0462, 0.0329], ["O", 0.2135, 0.4789, 0.2931], ["P", 0.6001, 0.5622, 0.8225], ["O", 0.6622, 0.6019, 0.9419], ["O", 0.8384, 0.5379, 0.0492], ["P", 0.3633, 0.534, 0.6039], ["O", 0.3753, 0.8171, 0.614], ["P", 0.2285, 0.4307, 0.4141], ["O", 0.7748, 0.749, 0.0641], ["O", 0.5286, 0.8435, 0.1449], ["O", 0.5694, 0.076, 0.0262], ["P", 0.2564, 0.8739, 0.6384], ["O", 0.0116, 0.1106, 0.0122], ["O", 0.8607, 0.967, 0.6312], ["Zr", 0.3908, 0.3461, 0.827], ["O", 0.1439, 0.7759, 0.9765], ["O", 0.9623, 0.3348, 0.3257], ["O", 0.4704, 0.5961, 0.5558], ["O", 0.6446, 0.0612, 0.2259], ["O", 0.4154, 0.748, 0.3586], ["O", 0.2565, 0.6309, 0.0859], ["Zr", 0.5043, 0.8451, 0.7993], ["O", 0.5172, 0.2438, 0.3946], ["O", 0.4452, 0.0071, 0.8624], ["O", 0.0962, 0.0727, 0.696], ["Zr", 0.8953, 0.422, 0.1803], ["Zr", 0.2184, 0.4366, 0.1005], ["P", 0.7828, 0.616, 0.3917], ["O", 0.5986, 0.3788, 0.1002], ["O", 0.7871, 0.5278, 0.2909], ["O", 0.9556, 0.7381, 0.6999], ["O", 0.7676, 0.8974, 0.2546], ["O", 0.7035, 0.2838, 0.2809], ["O", 0.211, 0.0836, 0.8812], ["Zr", 0.4087, 0.2006, 0.535]]}, "structure_after_r2scan": {"lattice_angstrom": [[11.63, 0.094, 0.162], [0.094, 11.346, -0.218], [0.162, -0.218, 11.107]], "sites_fractional": [["O", 0.0033, 0.9308, 0.3832], ["P", 0.5109, 0.4497, 0.1725], ["Zr", 0.185, 0.1038, 0.0729], ["P", 0.7848, 0.6432, 0.9875], ["O", 0.2627, 0.8285, 0.1786], ["O", 0.6645, 0.6736, 0.4091], ["O", 0.4151, 0.221, 0.9438], ["P", 0.2173, 0.0918, 0.7477], ["P", 0.9607, 0.6283, 0.7774], ["O", 0.4997, 0.4912, 0.8694], ["O", 0.8494, 0.2875, 0.0933], ["O", 0.07, 0.188, 0.4455], ["P", 0.6688, 0.221, 0.7852], ["Zr", 0.2467, 0.6559, 0.8741], ["O", 0.8729, 0.7142, 0.3661], ["O", 0.2943, 0.9819, 0.6947], ["O", 0.5993, 0.9165, 0.4069], ["O", 0.5264, 0.102, 0.5775], ["Zr", 0.6689, 0.007, 0.5932], ["O", 0.8171, 0.5699, 0.5158], ["Zr", 0.1466, 0.0308, 0.4054], ["P", 0.6848, 0.9896, 0.332], ["O", 0.5786, 0.8611, 0.6349], ["O", 0.3863, 0.7494, 0.9073], ["O", 0.637, 0.8647, 0.9065], ["O", 0.6858, 0.4915, 0.7498], ["O", 0.1957, 0.2677, 0.1003], ["O", 0.3594, 0.0561, 0.0716], ["O", 0.6692, 0.0865, 0.7622], ["P", 0.929, 0.0063, 0.0029], ["O", 0.9158, 0.3226, 0.527], ["O", 0.9188, 0.5159, 0.7176], ["Zr", 0.67, 0.9173, 0.0723], ["O", 0.9532, 0.912, 0.0939], ["O", 0.0725, 0.7274, 0.1946], ["O", 0.5622, 0.6699, 0.7585], ["O", 0.5494, 0.2749, 0.7589], ["P", 0.447, 0.0926, 0.9763], ["O", 0.3931, 0.3934, 0.6321], ["O", 0.2731, 0.5249, 0.5011], ["O", 0.3154, 0.5846, 0.7111], ["O", 0.7454, 0.0629, 0.4279], ["Zr", 0.7933, 0.4245, 0.6156], ["O", 0.7578, 0.2677, 0.6949], ["O", 0.2939, 0.3153, 0.4169], ["O", 0.1031, 0.4052, 0.4788], ["P", 0.0128, 0.308, 0.436], ["O", 0.6684, 0.3878, 0.4848], ["O", 0.9391, 0.9528, 0.8731], ["P", 0.1767, 0.7493, 0.1141], ["O", 0.1521, 0.8855, 0.5553], ["O", 0.1978, 0.7949, 0.747], ["Zr", 0.9839, 0.917, 0.6963], ["O", 0.7004, 0.2525, 0.9134], ["O", 0.3898, 0.4072, 0.1608], ["O", 0.5498, 0.4453, 0.3093], ["O", 0.0542, 0.474, 0.1042], ["O", 0.3036, 0.0707, 0.4615], ["O", 0.8603, 0.6739, 0.8746], ["P", 0.6134, 0.3371, 0.3728], ["O", 0.2872, 0.2, 0.7061], ["O", 0.1599, 0.0444, 0.2351], ["O", 0.515, 0.5805, 0.1451], ["O", 0.2768, 0.4575, 0.9191], ["O", 0.072, 0.6072, 0.8404], ["Zr", 0.5206, 0.7531, 0.4852], ["Zr", 0.9379, 0.8374, 0.2612], ["Zr", 0.6989, 0.2197, 0.0963], ["Zr", 0.4193, 0.7348, 0.1715], ["O", 0.802, 0.0494, 0.0311], ["O", 0.2051, 0.4802, 0.2951], ["P", 0.5996, 0.5638, 0.8246], ["O", 0.6613, 0.6115, 0.9425], ["O", 0.8326, 0.5381, 0.0452], ["P", 0.3693, 0.5233, 0.6002], ["O", 0.3591, 0.8018, 0.5872], ["P", 0.2243, 0.4258, 0.4129], ["O", 0.7711, 0.7525, 0.0688], ["O", 0.5299, 0.8506, 0.1356], ["O", 0.5699, 0.0881, 0.0249], ["P", 0.2501, 0.8577, 0.6407], ["O", 0.0134, 0.1048, 0.0199], ["O", 0.8469, 0.9572, 0.6276], ["Zr", 0.3972, 0.349, 0.8254], ["O", 0.1505, 0.7863, 0.9881], ["O", 0.9814, 0.3345, 0.3095], ["O", 0.4718, 0.5834, 0.5461], ["O", 0.6378, 0.0594, 0.228], ["O", 0.4265, 0.7415, 0.3443], ["O", 0.2544, 0.6328, 0.0869], ["Zr", 0.5051, 0.8425, 0.8109], ["O", 0.5174, 0.2536, 0.4015], ["O", 0.4452, 0.0091, 0.8655], ["O", 0.0987, 0.0745, 0.6947], ["Zr", 0.9067, 0.4281, 0.1714], ["Zr", 0.2189, 0.4368, 0.1009], ["P", 0.7861, 0.6186, 0.3953], ["O", 0.5944, 0.3723, 0.0962], ["O", 0.7967, 0.5236, 0.2943], ["O", 0.965, 0.7355, 0.6982], ["O", 0.7659, 0.9019, 0.256], ["O", 0.6998, 0.2839, 0.2807], ["O", 0.2129, 0.0888, 0.8823], ["Zr", 0.3981, 0.1946, 0.5265]]}, "run_times": ["r²SCAN and HSE06 on the channel's crystal in our DFT code (4 atoms): 11 s on 16 vCPUs (Intel Xeon).", "melt, quench and vibrations of the glass with PET-MAD, 6 runs (104 atoms): 822 to 900 s each on 4 vCPUs (Intel Xeon).", "r²SCAN relaxation of the glass in our DFT code, 6 runs (104 atoms): 122 to 902 s each on 16 vCPUs (AMD EPYC, Intel Xeon).", "levels of the glass in our DFT code, once with HSE06 and twice with dielectric-dependent PBE0, 6 runs (104 atoms): 188 to 591 s each on 16 vCPUs (AMD EPYC, Intel Xeon).", "melt and quench of the insulator on the channel with PET-MAD, 10 runs (281 atoms): 663 to 1,721 s each on 16 vCPUs (AMD EPYC, Intel Xeon).", "r²SCAN relaxation of the stack in our DFT code, 10 runs (371 atoms): 342 to 824 s each on 16 vCPUs (AMD EPYC, Intel Xeon)."]}